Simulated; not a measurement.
{"formula": "Ag5Zn2", "space_group": "C2/c", "property": "plasma frequency and Fermi velocity", "method": {"name": "r²SCAN", "program": "The DFT code and BoltzTraP2 26.3.1", "known_error": "In our tests on 28 metals, its plasma frequencies missed the measured ones by 13% in the median and were mostly too high, most of all in the magnets Fe and FeSn, at 1.7 and 2.6 times the measured."}, "notes": ["BoltzTraP2 interpolated the bands from 5772 irreducible k-points. The sums over the Fermi surface are at 300 K, without spin–orbit coupling. The plasma frequency is Drude's, unscreened. All electrons are taken to have one mean free path λ, which isn't calculated. Correlations that make electrons heavier are left out."], "structure": {"cell": {"a": 12.714, "b": 4.857, "c": 7.422, "beta": 93.94}, "sites": [["Ag", "4e", 0, 0.1898, 0.25], ["Ag", "8f", 0.1348, 0.1776, 0.9618], ["Ag", "8f", 0.2164, 0.332, 0.3219], ["Zn", "8f", 0.074, 0.3234, 0.6068]], "relaxed_in": "r²SCAN", "starting_structure": "a calculated one from the Alexandria database"}, "values": {"plasma_frequency_eV": 7.49, "rms_fermi_velocity_1e5_m_per_s": 12.1, "resistivity_times_mean_free_path_1e-16_ohm_m2": 11.2, "lowest_plasma_frequency_eV": 6.34, "highest_plasma_frequency_eV": 8.24, "resistivity_times_mean_free_path_along_best_axis_1e-16_ohm_m2": 9.42, "resistivity_times_mean_free_path_along_worst_axis_1e-16_ohm_m2": 15.2}, "ground_state": {"method": "r²SCAN", "program": "dft", "energy_above_hull_meV_per_atom": 18, "magnetic_order": "none"}, "notes_on_the_results": {"notes": ["The plasma frequency is 8.24 eV at 8° from [101], 7.75 along b and 6.34 at 22° from [10−1], with a root mean square of 7.49. On their own k-mesh, these sums have 0.24 states per eV and atom at the Fermi level.", "The resistivity times λ is 9.42 × 10⁻¹⁶ Ω m² at 7° from [101], 10.4 along b and 15.2 at 22° from [10−1], with a harmonic mean of 11.2."]}, "run_times": {"this_property": ["r²SCAN single point with band energies, 20 runs (14 atoms, 225 k-points): from 14 s (bands at 102 k-points) to 78 s (bands at 320 k-points) on 16 vCPUs, summing to 12 min.", "BoltzTraP2, band interpolation and Boltzmann transport, 4 runs (14 atoms, 8 bands): from 13 s (264 irreducible k-points) to 27 s (1,990 irreducible k-points) on 4 vCPUs (Intel Xeon), summing to 70 s.", "BoltzTraP2, band interpolation and Boltzmann transport (14 atoms, 8 bands, 5,772 irreducible k-points): 92 s on 32 vCPUs (AMD EPYC).", "Together these used 4.1 vCPU-hours."]}}